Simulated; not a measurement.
{"series": "Guests put into the same voids of amorphous Ta₃₉Al₁₄N₄₇, in which only the guest changes", "guest": "Pt", "host": "amorphous Ta₃₉Al₁₄N₄₇", "what": "One extra Pt atom, put in turn into each cell's roomiest void and the roomiest that lies 4.5 Å or more from that, and the lowest way that was found out of the place in which it comes to rest. That can be the site of a host atom, which it has pushed away. These are single hops, often uphill or with neighbours moving too, and not a path across the film.", "method": "Plane-wave PAW DFT in our DFT code, in neutral cells at the host's own lattice, with a Gaussian smearing of 0.1 eV and no vibrational terms. r²SCAN relaxed the atoms to about 0.025 eV/Å, and ran climbing-image elastic bands to 0.06, at the one k-point (¼, ¼, ¼) and without the program's default test that a top has only one unstable direction. Its energies are single points with a search for lower electronic states, on a shifted 2×2×2 mesh, with a smooth cutoff centred on 570 eV, and are extrapolated to no smearing. PBEsol and RPBE have the same structures, scaled to the host's volume in that functional, with no relaxation or search of their own, so a very low barrier can come out negative. They start from r²SCAN's state, or for a foreign guest from V to Ni afresh, with a moment on it.", "search": "The learned potential PET-MAD-S 1.6 let the guest fall, up to six times, to any lower state that it found within 2 Å or behind a barrier under 0.3 eV. It then pulled it in up to 16 directions until it rested in a well 2 Å or more away, and relaxed up to six of those paths. r²SCAN ran up to four of the lowest. From r²SCAN's start, another learned potential then made bands to up to 32 points around the guest, and r²SCAN ran up to three of the lowest. Where r²SCAN met a lower start, both searches proposed again from there, for up to six rounds in all. r²SCAN's lowest band from the last start that moves the guest 1.8 Å or more is given, with any that ends in a well preferred. In 1 of the voids a like guest's result pointed to a much lower path or site, so its path, or its whole structure with this guest in its place, was tried too, with more rounds from any lower start. ", "definitions": "The solution energy is the cell's with the guest, less the host's and that of an atom of the guest's element. Where the host relaxed to a lower state once the guest was taken out, that state is the reference (host_settled_by_eV). The barrier is the path's top over its start, and the top over the element is the sum of those two. Any settling of the glass along the path counts in its top and end. Where the guest's resting place includes the chief moves of a still lower state, which the same cell reached once a guest was taken out in another run, that one is the reference (host_settled_in_another_run_by_eV). An element's reference is its crystal, relaxed in each functional: face-centred cubic Pt. A rate is (kT/h) exp(−barrier/kT), with that prefactor assumed, for a guest that is already at the start. It ignores the hop back, and so is no rate of diffusion. Neighbours lie within 0.45 Å of the sum of the two covalent radii. Charges and volumes are Bader's, and are null where the program warned of unstable basins at or beside the guest, and for Be, whose charges proved erratic. Moments are Hirshfeld's, and in a host that is otherwise no magnet a small one on the cell alone may be an artefact. atoms_near lists those within 3.6 Å of the guest, by their x, y and z from it in Å. band is at the one k-point, and gives each image's distance of the guest from its start in Å, and its energy in eV. Of the other bands, an unfinished one was usually stopped as too high, so its top is no saddle, and one to no well ends under 0.05 eV below its top. band's_warnings are the program's own codes. estimated_change_at_a_relaxed_volume_eV comes from the pressures and the bulk modulus, and isn't included in any value.", "lab_check": "This missed its check. It rests on three loose measurements of Cu's activation energy, with a mark of 25% on average. The last probably includes the energy of solution, and our mean top over the element is 58% under it. We found no value that we could use for amorphous Ta–N, Ta–Si–N, Ti–Si–N, W–N or a carbide. In 32 scored cases in metallic glasses the same barrier was on average 53% off, and too low in all. So these single hops' barriers and rates shouldn't be taken for those of long-range diffusion. No solution energy was checked.", "known_errors": "Sites differ, so in nitrides and carbides a case's mean solution energy has a standard error of about 0.24 eV (34% of its typical size), and its mean barrier one of 0.23 eV (18%). In other hosts those are 0.16 eV (26%) and 0.18 eV (16%). A missed path leaves a barrier too high, and a missed site leaves a solution energy too high and usually its barrier too low. A settling of the glass that no run exposed counts as binding, and leaves a solution energy too low. The later rounds of the search lowered the first round's top by over 0.1 eV in 161 of 791 voids. In 5% of hops the motion across the top is chiefly the host's, so the barrier of the guest's own step may differ. In 15 cases, a search twice as hard from another seed moved 90 solution energies by a mean of 0.24 eV (31% of their mean size): 22 down and 14 up by over 0.1 eV, and at worst by 2.0. It moved 88 barriers by a mean of 0.29 eV (22% of their mean size): 22 down and 24 up by over 0.1 eV, and at worst by 2.5. It moved those 15 cases' mean barriers by a mean of 0.16 eV (12% of their mean size). Going from the one k-point to the mesh moved 1309 barriers of voids and vacancies by a mean of 0.05 eV (5% of their mean size), and a 3×3×3 mesh then moved 16 voids' barriers by a mean of 0.02 eV (1% of their mean size). VASP's r²SCAN, on the same structures, differed from 23 barriers by a mean of 0.005 eV (0.5% of their mean size). The test of a top's order left 13 voids' barriers unchanged, 12 of them in metallic glasses. Three more, in trial cells of nitrides, gave no comparison, as the repeat found a lower start. No larger cell was tried.", "the_host": {"cells": "3 periodic cells with no surface, chosen from four or five for a low energy and no strong Bragg peak, though so small a cell can be partly ordered or demixed. Learned potentials quenched them from the melt (NEP89, under 1 GPa, at about 500 and 600 K/ps; PET-MAD-S 1.6 at about 200 K/ps), with springs to keep hot anions from pairing. The learned PET-MAD-S 1.6 annealed each briefly and kept whichever of 430 or more local disturbances, swaps of unlike atoms among them, lowered it, and r²SCAN relaxed it to about zero stress. Such a glass can still settle further, and a deposited film can be more porous, less pure or crystalline.", "atoms_in_a_cell": {"Al": 16, "N": 52, "Ta": 44}, "in_r²SCAN_without_spin": {"density_g_cm3": 11.05, "one_cell's_rough_bulk_modulus_GPa": 220, "states_at_the_Fermi_level_per_eV_and_atom": 0.23}}, "over_the_voids": {"solution_energy_eV": {"count": 6, "mean": {"r²SCAN": -0.33, "PBEsol": -0.2, "RPBE": -0.21}, "r²SCAN's_range": [-1.61, 1.18], "r²SCAN's_standard_error": 0.42, "methods'_agreement_beyond_0.05_eV": {"on_each_member's_sign": {"agree": 5, "disagree": 0, "too_close_to_tell": 1}, "on_each_pair's_order": {"agree": 13, "disagree": 2}}}, "barrier_eV": {"count": 6, "mean": {"r²SCAN": 1.94, "PBEsol": 1.94, "RPBE": 1.74}, "r²SCAN's_range": [0.58, 4.45], "r²SCAN's_standard_error": 0.58, "methods'_agreement_beyond_0.05_eV": {"on_each_member's_sign": {"agree": 6, "disagree": 0}, "on_each_pair's_order": {"agree": 14, "disagree": 0, "too_close_to_tell": 1}}}, "top_over_the_element_eV": {"count": 6, "mean": {"r²SCAN": 1.62, "PBEsol": 1.74, "RPBE": 1.52}, "r²SCAN's_range": [0.05, 2.84], "r²SCAN's_standard_error": 0.39, "methods'_agreement_beyond_0.05_eV": {"on_each_member's_sign": {"agree": 5, "disagree": 0, "too_close_to_tell": 1}, "on_each_pair's_order": {"agree": 13, "disagree": 2}}}}, "voids": [{"cell": 1, "solution_energy_eV": {"r²SCAN": 1.18, "PBEsol": 0.87, "RPBE": 1.23}, "barrier_eV": {"r²SCAN": 0.58, "PBEsol": 0.54, "RPBE": 0.4}, "top_over_the_element_eV": {"r²SCAN": 1.75, "PBEsol": 1.41, "RPBE": 1.63}, "end_over_start_eV": {"r²SCAN": 0.04, "PBEsol": 0.01, "RPBE": -0.16}, "log10_of_the_hop's_rate_per_s": {"100 °C": {"r²SCAN": 5.1, "PBEsol": 5.6, "RPBE": 7.4, "spread": 2.3}, "400 °C": {"r²SCAN": 8.8, "PBEsol": 9.1, "RPBE": 10.1, "spread": 1.3}}, "in_r²SCAN": {"start's_distance_from_the_void_Å": 1.0, "at_the_start": {"neighbours": {"Al": {"count": 2, "shortest_Å": 2.44, "mean_Å": 2.72}, "N": {"count": 2, "shortest_Å": 2.28, "mean_Å": 2.36}, "Ta": {"count": 6, "shortest_Å": 2.66, "mean_Å": 2.91}}, "charge_e": -1.26, "volume_Å³": 22.2, "moment_μB": 0.0, "atoms_near": "N 1.35 -1.75 -0.57; Al -1.64 1.14 -1.39; N -0.42 0.08 -2.41; Ta 0.62 -0.16 2.58; Ta -2.49 0.02 1.08; Ta 0.30 2.47 1.17; Ta -0.13 -2.87 0.35; N 1.94 1.38 1.75; Al 2.79 1.10 0.01; N 1.00 2.72 -0.94; Ta 0.22 -2.00 -2.39; N 0.72 -2.20 2.17; N -1.46 -2.67 -1.16; Ta 1.19 1.07 -2.93; N 2.81 0.53 -1.76; N -0.46 1.56 3.08; Al 2.88 -1.35 -1.54; Ta 2.65 -2.04 1.18"}, "host_atoms_displaced_over_1_Å_at_the_start": {"N": 1}, "rise_in_the_cell's_pressure_on_insertion_GPa": 1.19, "estimated_change_at_a_relaxed_volume_eV": {"solution_energy": -0.02, "barrier": -0.03}, "at_the_top": {"neighbours": {"Al": {"count": 1, "shortest_Å": 2.38, "mean_Å": 2.38}, "Ta": {"count": 7, "shortest_Å": 2.42, "mean_Å": 2.98}}, "charge_e": -1.59, "volume_Å³": 24.3, "moment_μB": 0.0}, "moving_most_across_the_top": "Al, 4.9 Å from the guest", "at_the_end": {"neighbours": {"Al": {"count": 1, "shortest_Å": 2.39, "mean_Å": 2.39}, "Ta": {"count": 8, "shortest_Å": 2.68, "mean_Å": 3.01}}, "charge_e": null, "moment_μB": 0.0}, "jump_Å": 2.09, "neighbours_left_behind": 5, "other_atoms_that_moved_over_1_Å": ["Al 2.4", "Ta 2.1"], "band": [[0.0, 0.0], [0.4, 0.22], [0.8, 0.5], [1.1, 0.3], [1.2, 0.23], [1.2, 0.32], [1.4, 0.26], [1.7, 0.18], [2.1, -0.03]], "other_bands'_tops_eV": ["1.41 (unfinished)", "2.51 (unfinished)", "4.40 (unfinished)"], "moved_with_spin": false, "rise_in_the_cell's_pressure_from_start_to_top_GPa": 0.64}}, {"cell": 1, "solution_energy_eV": {"r²SCAN": -0.36, "PBEsol": -0.09, "RPBE": -0.25}, "barrier_eV": {"r²SCAN": 1.61, "PBEsol": 1.71, "RPBE": 1.46}, "top_over_the_element_eV": {"r²SCAN": 1.24, "PBEsol": 1.62, "RPBE": 1.21}, "end_over_start_eV": {"r²SCAN": 1.44, "PBEsol": 1.47, "RPBE": 1.29}, "log10_of_the_hop's_rate_per_s": {"100 °C": {"r²SCAN": -8.8, "PBEsol": -10.2, "RPBE": -6.8, "spread": 3.4}, "400 °C": {"r²SCAN": 1.1, "PBEsol": 0.3, "RPBE": 2.2, "spread": 1.9}}, "in_r²SCAN": {"start's_distance_from_the_void_Å": 4.3, "at_the_start": {"neighbours": {"Al": {"count": 1, "shortest_Å": 2.66, "mean_Å": 2.66}, "N": {"count": 1, "shortest_Å": 2.13, "mean_Å": 2.13}, "Ta": {"count": 8, "shortest_Å": 2.6, "mean_Å": 2.86}}, "charge_e": -1.38, "volume_Å³": 21.2, "moment_μB": 0.0, "atoms_near": "N 0.95 0.08 -1.91; Ta -1.08 -2.30 0.55; Ta -0.25 -0.34 2.59; Al -0.67 -0.91 -2.40; Ta -0.91 2.31 0.96; Ta 0.23 2.06 -1.86; N 0.77 1.52 2.22; Ta 2.69 0.06 -0.81; Ta 1.88 -1.89 1.31; N -0.60 -2.56 -1.53; Ta 1.86 2.42 0.59; Ta -2.92 0.25 1.49; N 2.46 -2.08 -0.75; N -1.75 2.80 -0.90; N -2.46 -0.37 -2.60"}, "host_atoms_displaced_over_1_Å_at_the_start": {"N": 2, "Ta": 1}, "rise_in_the_cell's_pressure_on_insertion_GPa": 2.88, "estimated_change_at_a_relaxed_volume_eV": {"solution_energy": -0.15, "barrier": -0.14}, "at_the_top": {"neighbours": {"Al": {"count": 1, "shortest_Å": 2.57, "mean_Å": 2.57}, "N": {"count": 1, "shortest_Å": 2.26, "mean_Å": 2.26}, "Ta": {"count": 8, "shortest_Å": 2.61, "mean_Å": 2.87}}, "charge_e": -1.47, "volume_Å³": 21.6, "moment_μB": 0.0, "atoms_near": "N -0.70 -1.08 -1.86; Al 1.11 -1.54 -1.73; Ta 0.88 1.82 1.64; Ta -2.05 -1.59 -0.34; Ta -1.20 -0.39 2.32; Ta -0.78 2.06 -1.51; Ta 2.07 1.50 -1.17; Ta -2.21 1.76 0.85; N 2.64 -0.53 -1.22; N 0.76 2.85 -0.23; Ta 0.62 -2.89 1.24; N -1.43 -2.37 1.67; N 1.16 -3.13 -0.78; Ta 1.57 -1.01 2.91"}, "moving_most_across_the_top": "Ta, 2.7 Å from the guest", "at_the_end": {"neighbours": {"Al": {"count": 1, "shortest_Å": 2.74, "mean_Å": 2.74}, "N": {"count": 1, "shortest_Å": 2.21, "mean_Å": 2.21}, "Ta": {"count": 6, "shortest_Å": 2.6, "mean_Å": 2.7}}, "charge_e": -1.3, "volume_Å³": 21.7, "moment_μB": 0.0}, "jump_Å": 2.42, "neighbours_left_behind": 6, "other_atoms_that_moved_over_1_Å": ["Ta 1.5"], "band": [[0.0, 0.0], [0.2, 0.13], [0.6, 0.48], [1.1, 0.62], [1.1, 0.9], [1.4, 0.99], [1.8, 1.45], [2.0, 1.69], [2.1, 1.54], [2.4, 1.47]], "other_bands'_tops_eV": ["3.37", "3.45", "3.68 (unfinished)", "4.55 (unfinished)"], "moved_with_spin": false, "rise_in_the_cell's_pressure_from_start_to_top_GPa": 1.08}}, {"cell": 2, "doubts": ["Some of these results are doubtful; see the notes after them."], "solution_energy_eV": {"r²SCAN": -1.22, "PBEsol": -1.22, "RPBE": -1.04}, "barrier_eV": {"r²SCAN": 1.27, "PBEsol": 1.2, "RPBE": 1.2}, "top_over_the_element_eV": {"r²SCAN": 0.05, "PBEsol": -0.02, "RPBE": 0.16}, "end_over_start_eV": {"r²SCAN": 1.1, "PBEsol": 1.06, "RPBE": 1.05}, "log10_of_the_hop's_rate_per_s": {"100 °C": {"r²SCAN": -4.2, "PBEsol": -3.3, "RPBE": -3.4, "spread": 0.9}, "400 °C": {"r²SCAN": 3.7, "PBEsol": 4.2, "RPBE": 4.1, "spread": 0.5}}, "host_settled_by_eV": {"r²SCAN": 0.33}, "in_r²SCAN": {"start's_distance_from_the_void_Å": 2.6, "at_the_start": {"neighbours": {"Al": {"count": 1, "shortest_Å": 2.38, "mean_Å": 2.38}, "N": {"count": 1, "shortest_Å": 2.35, "mean_Å": 2.35}, "Ta": {"count": 7, "shortest_Å": 2.54, "mean_Å": 2.85}}, "charge_e": null, "moment_μB": 0.0, "atoms_near": "N 0.12 -2.28 0.57; Al -0.40 -0.51 -2.29; Ta -1.80 0.17 1.78; Ta -0.26 2.30 -1.21; Ta 2.50 0.32 -0.82; Ta 0.90 -1.02 2.33; Ta -1.67 -2.44 -0.63; Ta 1.12 -2.55 -1.49; Ta -3.04 0.17 -1.19; N 3.17 0.43 1.03; N -0.94 -1.35 3.00; N 3.01 -1.75 -0.84"}, "host_atoms_displaced_over_1_Å_at_the_start": {"N": 3, "Ta": 2}, "rise_in_the_cell's_pressure_on_insertion_GPa": 1.71, "estimated_change_at_a_relaxed_volume_eV": {"solution_energy": -0.07, "barrier": 0.06}, "at_the_top": {"neighbours": {"Al": {"count": 2, "shortest_Å": 2.67, "mean_Å": 2.83}, "Ta": {"count": 5, "shortest_Å": 2.53, "mean_Å": 2.9}}, "charge_e": -1.16, "volume_Å³": 24.5, "moment_μB": 0.0}, "moving_most_across_the_top": "the guest", "at_the_end": {"neighbours": {"Al": {"count": 2, "shortest_Å": 2.6, "mean_Å": 2.63}, "Ta": {"count": 5, "shortest_Å": 2.55, "mean_Å": 2.82}}, "charge_e": -1.25, "volume_Å³": 23.4, "moment_μB": 0.0}, "jump_Å": 3.22, "neighbours_left_behind": 7, "other_atoms_that_moved_over_1_Å": ["N 1.2"], "band": [[0.0, 0.0], [0.3, 0.18], [0.9, 0.63], [1.2, 0.63], [1.4, 0.46], [1.7, 0.45], [1.9, 0.51], [2.1, 0.77], [2.5, 1.1], [2.9, 1.27], [3.2, 1.1]], "other_bands'_tops_eV": ["1.27", "2.09 (unfinished)", "2.72 (unfinished)"], "moved_with_spin": false, "rise_in_the_cell's_pressure_from_start_to_top_GPa": -1.18}, "notes_on_the_results": {"doubts": ["The host settled by 0.3 eV around this guest, so its cell is no longer quite the one that other guests met."]}}, {"cell": 2, "solution_energy_eV": {"r²SCAN": -0.44, "PBEsol": 0.0, "RPBE": -0.31}, "barrier_eV": {"PBEsol": 2.67, "RPBE": 2.61}, "top_over_the_element_eV": {"PBEsol": 2.67, "RPBE": 2.31}, "end_over_start_eV": {"PBEsol": 2.39, "RPBE": 2.48}, "log10_of_the_hop's_rate_per_s": {"100 °C": {"r²SCAN": -23.3, "PBEsol": -23.2, "RPBE": -22.4, "spread": 0.9}, "400 °C": {"r²SCAN": -6.9, "PBEsol": -6.9, "RPBE": -6.4, "spread": 0.5}}, "host_settled_in_another_run_by_eV": {"r²SCAN": 0.35}, "in_r²SCAN": {"start's_distance_from_the_void_Å": 4.9, "at_the_start": {"neighbours": {"Al": {"count": 2, "shortest_Å": 2.49, "mean_Å": 2.54}, "Ta": {"count": 7, "shortest_Å": 2.54, "mean_Å": 2.93}}, "charge_e": -2.75, "volume_Å³": 28.4, "moment_μB": 0.0, "atoms_near": "Al -1.67 0.08 -1.85; Ta -2.26 -0.80 0.83; Al -0.95 2.36 -0.48; Ta 1.17 -0.70 -2.21; Ta 1.47 1.51 1.56; Ta 1.95 -1.37 1.21; Ta 1.76 2.27 -1.58; N 0.60 -2.63 -1.90; N -0.01 1.70 2.84; Ta -0.20 -0.30 3.32; Al 3.38 0.63 -0.19; N -2.13 -0.20 2.74; Ta -0.63 -3.42 -0.28; N 1.24 3.27 0.35; N 0.83 1.33 -3.18; N -0.52 -0.80 -3.47"}, "host_atoms_displaced_over_1_Å_at_the_start": {"Al": 2, "N": 4, "Ta": 1}, "rise_in_the_cell's_pressure_on_insertion_GPa": 2.7, "estimated_change_at_a_relaxed_volume_eV": {"solution_energy": -0.14, "barrier": -0.07}, "at_the_top": {"neighbours": {"Ta": {"count": 7, "shortest_Å": 2.37, "mean_Å": 2.85}}, "charge_e": -1.61, "volume_Å³": 25.4, "moment_μB": 0.0}, "moving_most_across_the_top": "the guest", "at_the_end": {"neighbours": {"N": {"count": 1, "shortest_Å": 2.25, "mean_Å": 2.25}, "Ta": {"count": 6, "shortest_Å": 2.5, "mean_Å": 2.74}}, "charge_e": -1.27, "volume_Å³": 22.8, "moment_μB": 0.0}, "jump_Å": 2.94, "neighbours_left_behind": 5, "other_atoms_that_moved_over_1_Å": ["Al 1.3", "N 1.3"], "band": [[0.0, 0.0], [0.0, 0.27], [0.1, 0.17], [0.1, 0.22], [0.1, 0.15], [0.3, 0.19], [0.6, 0.6], [1.1, 1.62], [1.8, 2.75], [2.6, 2.63], [2.9, 2.56]], "other_bands'_tops_eV": ["2.75", "3.81", "3.60 (unfinished)", "4.33 (unfinished)"], "moved_with_spin": false, "rise_in_the_cell's_pressure_from_start_to_top_GPa": 0.63}}, {"cell": 3, "took_the_site_of_a_host_atom": "Ta", "solution_energy_eV": {"r²SCAN": -1.61, "PBEsol": -0.94, "RPBE": -1.46}, "barrier_eV": {"r²SCAN": 4.45, "PBEsol": 4.37, "RPBE": 3.88}, "top_over_the_element_eV": {"r²SCAN": 2.84, "PBEsol": 3.42, "RPBE": 2.42}, "end_over_start_eV": {"r²SCAN": 4.27, "PBEsol": 4.26, "RPBE": 3.75}, "log10_of_the_hop's_rate_per_s": {"100 °C": {"r²SCAN": -47.2, "PBEsol": -46.1, "RPBE": -39.6, "spread": 7.6}, "400 °C": {"r²SCAN": -20.2, "PBEsol": -19.5, "RPBE": -15.9, "spread": 4.3}}, "in_r²SCAN": {"start's_distance_from_the_void_Å": 3.6, "at_the_start": {"neighbours": {"Al": {"count": 1, "shortest_Å": 2.47, "mean_Å": 2.47}, "Ta": {"count": 9, "shortest_Å": 2.67, "mean_Å": 2.85}}, "charge_e": -2.16, "volume_Å³": 23.4, "moment_μB": 0.0, "atoms_near": "Al -2.36 -0.64 0.32; Ta -0.72 2.56 0.26; Ta 1.76 1.57 1.34; Ta -0.09 -2.73 -0.30; Ta 0.45 -1.10 -2.56; Ta 1.35 1.45 -2.06; Ta 2.70 -0.84 -0.37; Ta -1.63 0.78 -2.30; N 2.58 1.29 -0.51; Ta 1.36 -1.24 2.37; Ta -0.75 0.88 2.81; N 1.87 -2.46 0.57; N -2.40 -0.17 2.09; N -0.14 -2.80 1.94; N -2.31 -2.52 -0.06; N -2.15 2.45 -1.15; N 3.11 -0.13 1.61"}, "host_atoms_displaced_over_1_Å_at_the_start": {"Al": 1, "N": 2, "Ta": 5}, "rise_in_the_cell's_pressure_on_insertion_GPa": 2.69, "estimated_change_at_a_relaxed_volume_eV": {"solution_energy": -0.14, "barrier": -0.29}, "at_the_top": {"neighbours": {"Al": {"count": 1, "shortest_Å": 2.94, "mean_Å": 2.94}, "Ta": {"count": 9, "shortest_Å": 2.57, "mean_Å": 2.97}}, "charge_e": -1.37, "volume_Å³": 22.5, "moment_μB": 0.0}, "moving_most_across_the_top": "the guest", "at_the_end": {"neighbours": {"Ta": {"count": 9, "shortest_Å": 2.57, "mean_Å": 2.9}}, "charge_e": -1.29, "volume_Å³": 21.8, "moment_μB": 0.0}, "jump_Å": 2.16, "neighbours_left_behind": 5, "other_atoms_that_moved_over_1_Å": ["Ta 1.6", "N 1.2", "Al 1.2"], "band": [[0.0, 0.0], [0.1, 0.06], [0.2, 0.2], [0.2, 0.6], [0.3, 0.99], [0.4, 1.8], [0.5, 2.2], [0.7, 2.96], [1.2, 3.8], [1.8, 4.39], [2.2, 4.24]], "other_bands'_tops_eV": ["4.88", "5.19 (unfinished)", "5.29 (unfinished)", "5.31 (unfinished)"], "moved_with_spin": false, "rise_in_the_cell's_pressure_from_start_to_top_GPa": 2.04}}, {"cell": 3, "doubts": ["Some of these results are doubtful; see the notes after them."], "solution_energy_eV": {"r²SCAN": 0.5, "PBEsol": 0.19, "RPBE": 0.55}, "barrier_eV": {"r²SCAN": 1.09, "PBEsol": 1.16, "RPBE": 0.86}, "top_over_the_element_eV": {"r²SCAN": 1.59, "PBEsol": 1.35, "RPBE": 1.41}, "end_over_start_eV": {"r²SCAN": 0.15, "PBEsol": 0.17, "RPBE": 0.01}, "log10_of_the_hop's_rate_per_s": {"100 °C": {"r²SCAN": -1.8, "PBEsol": -2.8, "RPBE": 1.3, "spread": 4.1}, "400 °C": {"r²SCAN": 5.0, "PBEsol": 4.5, "RPBE": 6.7, "spread": 2.2}}, "in_r²SCAN": {"start's_distance_from_the_void_Å": 2.5, "at_the_start": {"neighbours": {"Al": {"count": 2, "shortest_Å": 2.37, "mean_Å": 2.45}, "N": {"count": 1, "shortest_Å": 2.52, "mean_Å": 2.52}, "Ta": {"count": 6, "shortest_Å": 2.6, "mean_Å": 2.87}}, "charge_e": null, "moment_μB": 0.0, "atoms_near": "Al -2.18 -0.69 0.63; N -0.49 2.41 -0.54; Al -0.05 -2.03 1.50; Ta -0.41 0.97 -2.37; Ta 2.41 -0.78 0.79; Ta 0.70 -2.26 -1.35; Ta 1.64 2.18 0.01; N 2.06 1.09 1.75; N 0.79 -0.77 -2.97; Ta 2.39 0.28 -2.05; N -3.12 0.97 0.40; N 2.72 -1.52 -1.13; Al -2.14 2.53 0.34; Ta 1.03 -0.07 3.22; N -2.43 0.11 -2.59"}, "host_atoms_displaced_over_1_Å_at_the_start": {"Ta": 1}, "rise_in_the_cell's_pressure_on_insertion_GPa": 1.16, "estimated_change_at_a_relaxed_volume_eV": {"solution_energy": -0.02, "barrier": -0.07}, "at_the_top": {"neighbours": {"Al": {"count": 3, "shortest_Å": 2.41, "mean_Å": 2.64}, "N": {"count": 1, "shortest_Å": 2.38, "mean_Å": 2.38}, "Ta": {"count": 6, "shortest_Å": 2.56, "mean_Å": 2.94}}, "charge_e": -1.73, "volume_Å³": 24.3, "moment_μB": 0.0}, "moving_most_across_the_top": "N, 3.3 Å from the guest", "at_the_end": {"neighbours": {"Al": {"count": 1, "shortest_Å": 2.81, "mean_Å": 2.81}, "N": {"count": 1, "shortest_Å": 2.37, "mean_Å": 2.37}, "Ta": {"count": 6, "shortest_Å": 2.63, "mean_Å": 2.88}}, "charge_e": null, "moment_μB": 0.0}, "jump_Å": 3.0, "neighbours_left_behind": 7, "other_atoms_that_moved_over_1_Å": ["N 2.0", "Ta 1.4"], "band": [[0.0, 0.0], [0.1, 0.38], [0.3, 0.81], [0.6, 0.51], [1.2, 0.49], [1.6, 0.42], [1.6, 1.02], [1.7, 0.68], [1.7, 0.55], [2.4, 0.48], [3.0, 0.15]], "other_bands'_tops_eV": ["2.03", "2.03", "2.08", "2.08 (unfinished)", "2.84 (unfinished)"], "moved_with_spin": false, "rise_in_the_cell's_pressure_from_start_to_top_GPa": 1.1}, "notes_on_the_results": {"doubts": ["The motion across the top is chiefly that of other atoms, so the barrier of the hopping atom's own step may differ."]}}], "run_times": ["a search for paths on the learned potential PET-MAD-S 1.6 (113 atoms): 8,175 s on 16 vCPUs (AMD EPYC).", "r²SCAN relaxations and elastic bands in our DFT code, for a guest in a void, 21 runs (113 atoms): 34 to 234 s each on one H100.", "searches for saddles and their ends with a learned potential, and not DFT, 10 runs (113 atoms): 9 to 163 s each on one shared H100.", "searches for lower electronic states, and single points in r²SCAN, PBEsol and RPBE, in our DFT code, 7 runs (112 to 113 atoms): 40 to 138 s each on one H100.", "a search for paths on the learned potential PET-MAD-S 1.6, 5 runs (113 atoms): 1,619 to 2,330 s each on 4 vCPUs (AMD EPYC, AMD EPYC 9755).", "r²SCAN relaxation of an element's crystal in our DFT code (1 atoms): 10 s on 8 vCPUs (AMD EPYC).", "PBEsol relaxation of an element's crystal in our DFT code (1 atoms): 7 s on 8 vCPUs (AMD EPYC).", "RPBE relaxation of an element's crystal in our DFT code (1 atoms): 7 s on 8 vCPUs (AMD EPYC).", "searches for lower electronic states, and single points in r²SCAN, PBEsol and RPBE, in our DFT code, 3 runs (112 atoms): 1,332 to 1,686 s each on 16 vCPUs (AMD EPYC)."]}